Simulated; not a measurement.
{"material": "MoB on diamond(001)", "family": "contacts to diamond", "design": {"semiconductor": "diamond", "face": "(001)", "contact": "MoB", "termination": null}, "name": "MoB on diamond(001)", "semiconductor": "diamond", "semiconductor_face": "(001)", "contact": "MoB", "contact_structure": "relaxed from COD 9008953", "contact_space_group": "I4_1/amd", "spin": "none, so any magnetic order is left out", "terminating_element": null, "segregated_element": null, "method": "Periodic cells of alternating semiconductor and contact, each with two interfaces and its own orientation of the contact, which takes the strain. The learned potential PET-MAD chose each cell's endings and arrangement. Our DFT code then relaxed all but the semiconductor's middle in r²SCAN (PAW, 480 eV). A barrier joins r²SCAN's Fermi level to the bulk's HSE06 band edges through the electrostatic potential in that middle, with spin–orbit coupling in the valence edge. It and the interface energy are means of the cell's two interfaces. The interface energy is against the bulk semiconductor and the strained contact, whose strain energy is the learned potential's, at the chemical potentials given, which are in the middle of any range that is left free, and against the pure element for any added atoms. That with no reservoir has each cell at the potentials that favour it least, of those that the two crystals allow. A relaxation has settled once its forces are under 0.12 eV/Å and the next step promises under 0.03 eV, or once they are under 0.35 eV/Å and two steps have gained under 0.03 eV.", "check_against_measurements": {"summary": "This method failed its comparison with measurements on such contacts. Against published hole barriers of 38 contacts on bare or terminated diamond, it was 0.62 eV off (root mean square), and 0.31 eV too high on average. The difference between two contacts or terminations was 0.66 eV off, which ties with the 0.67 eV of predicting none. Compounds and interface energies are unchecked. That comparison came before terminated faces were made to keep their order, and a rerun of most of those cases was no better. The calculated gap is 5.30 eV, against a measured 5.47 (as quoted by Baumann and Nemanich, Journal of Applied Physics 83, 2072, 1998). So these values are this method's, and aren't known to be a real contact's.", "properties": {}}, "notes": ["with one cell, the barrier is that of the arrangement found, and another search could give a different one", "every interface is clean and at 0 K; the search lets the outer 3 to 4 Å of each crystal mix, which for a reactive metal can take up most or all of the contact, as that may be only 11 Å thick", "the search is short and can miss the lowest arrangement, and the barriers have no image lowering or band bending", "the k-mesh is shifted to leave out the zone's centre, so states at a band's very edge aren't sampled; a negative barrier means that the Fermi level lies in the band, and its size is rough", "VASP supplied the band edges' small steps from the k-mesh to the true extrema, and the spin–orbit shift"], "electron_barrier_eV": 4.7, "hole_barrier_eV": 0.59, "hse06_band_gap_eV": 5.3, "interface_energy_J_per_m2": 5.07, "interface_energy_with_no_reservoir_J_per_m2": 5.07, "values_are": "means over the cells", "cells_without_a_result": 0, "barrier_standard_error_eV": 0.14, "barrier_standard_error_is": "from the 0.14 eV by which such a contact's cells usually scatter", "chemical_potentials_against_the_elements_eV": {"C": 0.0, "Mo": -0.53, "B": -0.53}, "cells": [{"contact_face": "(001)", "contact_strains_percent": [2.2, 2.2], "area_angstrom2": 50.7, "formula": "C154B50Mo50", "electron_barrier_eV": 4.7, "hole_barrier_eV": 0.59, "interface_energy_J_per_m2": 5.07, "k_mesh": [4, 4, 1], "largest_force_eV_per_angstrom": 0.319, "relaxation_settled": true, "thickest_mixed_layer_angstrom": 0.0, "contact_atoms": 100, "contact_atoms_over_3.6_angstrom_from_the_semiconductors": 73, "structure_from_the_learned_potential": {"lattice_angstrom": [[5.035, 5.035, 0.0], [-5.035, 5.035, 0.0], [-4.288, -0.105, 39.035]], "species": ["Mo", "Mo", "Mo", "Mo", "Mo", "B", "B", "B", "B", "B", "B", "B", "B", "B", "B", "Mo", "Mo", "Mo", "Mo", "Mo", "C", "C", "C", "C", "C", "C", "C", "C", "C", "C", "C", "C", "C", "C", "C", "C", "C", "C", "C", "C", "C", "C", "C", "C", "C", "C", "C", "C", "C", "C", "C", "C", "C", "C", "C", "C", "C", "C", "C", "C", "C", "C", "C", "C", "C", "C", "C", "C", "C", "C", "C", "C", "C", "C", "C", "C", "C", "C", "C", "C", "C", "C", "C", "C", "C", "C", "C", "C", "C", "C", "C", "C", "C", "C", "C", "C", "C", "C", "C", "C", "C", "C", "C", "C", "C", "C", "C", "C", "C", "C", "C", "C", "C", "C", "C", "C", "C", "C", "C", "C", "C", "C", "C", "C", "C", "C", "C", "C", "C", "C", "C", "C", "C", "C", "C", "C", "C", "C", "C", "C", "C", "C", "C", "C", "C", "C", "C", "C", "C", "C", "C", "C", "C", "C", "C", "C", "C", "C", "C", "C", "C", "C", "C", "C", "C", "C", "C", "C", "C", "C", "C", "C", "C", "C", "Mo", "Mo", "Mo", "Mo", "Mo", "B", "B", "B", "B", "B", "B", "B", "B", "B", "B", "Mo", "Mo", "Mo", "Mo", "Mo", "Mo", "Mo", "Mo", "Mo", "Mo", "B", "B", "B", "B", "B", "B", "B", "B", "B", "B", "Mo", "Mo", "Mo", "Mo", "Mo", "Mo", "Mo", "Mo", "Mo", "Mo", "B", "B", "B", "B", "B", "B", "B", "B", "B", "B", "Mo", "Mo", "Mo", "Mo", "Mo", "Mo", "Mo", "Mo", "Mo", "Mo", "B", "B", "B", "B", "B", "B", "B", "B", "B", "B", "Mo", "Mo", "Mo", "Mo", "Mo"], "cartesian_positions_angstrom": [[2.347, 5.474, -12.392], [1.334, 2.423, -12.377], [-1.698, 3.415, -12.382], [-0.654, 6.495, -12.356], [0.292, 9.468, -12.346], [-0.679, 1.432, -11.679], [3.316, 3.415, -11.668], [0.337, 4.455, -11.665], [-2.709, 5.477, -11.659], [1.363, 7.477, -11.642], [-3.212, 3.987, -10.739], [3.814, 4.938, -10.724], [-0.173, 2.906, -10.717], [-2.172, 6.956, -10.672], [0.836, 5.983, -10.669], [-1.206, 4.888, -10.044], [1.767, 3.984, -9.947], [-0.168, 7.946, -9.893], [0.83, 0.871, -9.896], [2.9, 7.063, -9.878], [3.79, 5.225, -9.201], [1.226, 8.051, -7.998], [-1.29, 2.995, -7.983], [-3.811, 4.677, -7.964], [1.281, 2.96, -7.946], [-1.271, 4.609, -7.935], [-1.227, 8.017, -7.928], [1.281, 4.539, -7.919], [3.781, 4.595, -7.881], [-0.012, 2.607, -7.188], [-2.541, 2.636, -7.178], [2.537, 2.59, -7.16], [0.001, 4.943, -7.152], [-2.532, 4.959, -7.136], [0.003, 7.653, -7.127], [2.513, 4.932, -7.093], [0.006, 9.984, -7.081], [2.503, 6.304, -6.325], [0.007, 6.295, -6.325], [-2.51, 6.298, -6.322], [-0.006, 1.267, -6.314], [-0.005, 3.772, -6.155], [-2.535, 3.787, -6.15], [2.525, 3.759, -6.126], [0.012, 8.815, -6.115], [1.261, 1.268, -5.39], [3.768, 6.308, -5.392], [1.254, 6.299, -5.393], [-1.256, 6.297, -5.395], [-1.266, 3.774, -5.308], [1.256, 3.764, -5.298], [-1.256, 8.806, -5.282], [-3.772, 3.777, -5.284], [-1.263, 2.516, -4.45], [-1.257, 5.045, -4.459], [3.777, 5.044, -4.45], [-3.774, 5.048, -4.446], [1.256, 5.041, -4.454], [1.258, 2.507, -4.445], [-1.257, 7.542, -4.445], [1.262, 7.545, -4.445], [0.0, 0.0, -3.561], [0.0, 2.518, -3.561], [-2.518, 2.518, -3.561], [-2.518, 5.036, -3.561], [2.518, 2.518, -3.561], [2.518, 5.036, -3.561], [0.0, 5.036, -3.561], [0.0, 7.553, -3.561], [0.0, 1.259, -2.67], [0.0, 3.777, -2.67], [-2.518, 3.777, -2.67], [-2.518, 6.294, -2.67], [2.518, 3.777, -2.67], [2.518, 6.294, -2.67], [0.0, 6.294, -2.67], [0.0, 8.812, -2.67], [-3.777, 3.777, -1.78], [1.259, 1.259, -1.78], [-1.259, 1.259, -1.78], [-1.259, 3.777, -1.78], [-1.259, 6.294, -1.78], [3.777, 3.777, -1.78], [1.259, 3.777, -1.78], [1.259, 6.294, -1.78], [-3.777, 5.036, -0.89], [1.259, 2.518, -0.89], [-1.259, 2.518, -0.89], [-1.259, 5.036, -0.89], [-1.259, 7.553, -0.89], [3.777, 5.036, -0.89], [1.259, 5.036, -0.89], [1.259, 7.553, -0.89], [-2.518, 2.518, 0.0], [-2.518, 5.036, 0.0], [0.0, 0.0, 0.0], [0.0, 2.518, 0.0], [0.0, 5.036, 0.0], [0.0, 7.553, 0.0], [2.518, 2.518, 0.0], [2.518, 5.036, 0.0], [-2.518, 3.777, 0.89], [-2.518, 6.294, 0.89], [0.0, 1.259, 0.89], [0.0, 3.777, 0.89], [0.0, 6.294, 0.89], [0.0, 8.812, 0.89], [2.518, 3.777, 0.89], [2.518, 6.294, 0.89], [-1.259, 1.259, 1.78], [-1.259, 3.777, 1.78], [-3.777, 3.777, 1.78], [1.259, 1.259, 1.78], [1.259, 3.777, 1.78], [1.259, 6.294, 1.78], [-1.259, 6.294, 1.78], [3.777, 3.777, 1.78], [-1.259, 2.518, 2.67], [-1.259, 5.036, 2.67], [-3.777, 5.036, 2.67], [1.259, 2.518, 2.67], [1.259, 5.036, 2.67], [1.259, 7.553, 2.67], [-1.259, 7.553, 2.67], [3.777, 5.036, 2.67], [0.0, 0.0, 3.561], [0.0, 2.518, 3.561], [-2.518, 2.518, 3.561], [-2.518, 5.036, 3.561], [2.518, 2.518, 3.561], [2.518, 5.036, 3.561], [0.0, 5.036, 3.561], [0.0, 7.553, 3.561], [-0.012, 8.811, 4.447], [2.527, 3.775, 4.449], [2.528, 6.295, 4.445], [-0.01, 6.292, 4.449], [-2.505, 6.294, 4.455], [-2.511, 3.779, 4.442], [-0.009, 3.773, 4.448], [-0.01, 1.262, 4.453], [1.265, 6.296, 5.287], [-3.776, 3.783, 5.283], [1.266, 3.775, 5.294], [-3.775, 6.287, 5.296], [3.766, 3.775, 5.39], [-1.266, 6.295, 5.396], [-1.259, 1.261, 5.395], [-1.262, 3.771, 5.391], [1.253, 7.569, 6.117], [1.273, 5.037, 6.131], [-3.79, 5.022, 6.144], [1.263, 2.51, 6.155], [3.779, 5.04, 6.323], [-1.258, 2.524, 6.325], [-1.276, 7.549, 6.319], [-1.267, 5.026, 6.32], [0.079, 7.561, 7.076], [0.101, 5.032, 7.09], [2.42, 7.558, 7.122], [-4.954, 5.022, 7.141], [0.091, 2.526, 7.158], [2.446, 5.05, 7.158], [-2.638, 5.015, 7.17], [2.427, 2.506, 7.197], [0.425, 6.301, 7.878], [2.049, 6.326, 7.917], [0.492, 3.806, 7.922], [0.425, 1.25, 7.944], [0.358, 8.773, 7.96], [2.084, 3.8, 7.971], [-2.999, 6.255, 7.988], [-3.017, 3.744, 7.992], [-0.201, 6.31, 9.2], [-2.011, 5.403, 9.858], [2.094, 7.377, 9.883], [-0.874, 8.432, 9.888], [1.023, 4.243, 9.963], [0.11, 1.307, 10.058], [3.091, 5.377, 10.663], [-0.978, 3.338, 10.668], [2.115, 2.326, 10.711], [0.071, 6.333, 10.719], [-3.999, 4.341, 10.734], [2.596, 3.843, 11.626], [-1.475, 1.834, 11.633], [0.586, 7.879, 11.652], [-3.441, 5.846, 11.679], [-0.475, 4.822, 11.71], [-1.426, 6.854, 12.355], [1.563, 5.849, 12.362], [0.57, 2.85, 12.374], [4.558, 4.828, 12.373], [-2.456, 3.857, 12.383], [-1.454, 1.83, 14.141], [2.575, 3.841, 14.149], [-3.462, 5.861, 14.147], [0.57, 7.866, 14.148], [-0.441, 4.85, 14.155], [1.574, 5.854, 14.828], [0.561, 2.833, 14.838], [4.593, 4.847, 14.835], [-1.45, 6.861, 14.827], [-2.458, 3.842, 14.832], [3.084, 5.352, 15.858], [2.076, 2.33, 15.862], [-3.966, 4.345, 15.858], [0.064, 6.36, 15.863], [-0.947, 3.336, 15.862], [2.077, 7.367, 16.545], [1.071, 4.347, 16.547], [0.06, 1.325, 16.544], [-0.945, 8.374, 16.544], [-1.952, 5.355, 16.547], [3.084, 5.352, 18.317], [2.077, 2.33, 18.317], [-3.965, 4.344, 18.317], [0.063, 6.359, 18.317], [-0.944, 3.338, 18.317], [2.076, 7.365, 19.003], [1.069, 4.343, 19.003], [0.062, 1.322, 19.002], [-0.945, 8.372, 19.003], [-1.952, 5.351, 19.003], [1.573, 5.854, 20.031], [0.566, 2.832, 20.03], [4.594, 4.847, 20.03], [-1.448, 6.861, 20.03], [-2.456, 3.84, 20.03], [-1.449, 1.827, 20.716], [2.58, 3.841, 20.716], [-3.463, 5.855, 20.716], [0.566, 7.87, 20.716], [-0.441, 4.848, 20.716], [-2.456, 3.841, 22.488], [1.574, 5.855, 22.489], [0.566, 2.834, 22.488], [4.595, 4.85, 22.49], [-1.448, 6.863, 22.486], [0.568, 7.869, 23.174], [-0.442, 4.846, 23.169], [-1.449, 1.824, 23.177], [2.581, 3.842, 23.174], [-3.463, 5.854, 23.172], [2.078, 7.363, 24.206], [1.072, 4.343, 24.205], [0.062, 1.323, 24.205], [-0.94, 8.373, 24.195], [-1.951, 5.352, 24.199], [-3.958, 4.349, 24.889], [0.061, 6.356, 24.883], [-0.948, 3.344, 24.884], [3.086, 5.352, 24.892], [2.08, 2.332, 24.882]]}, "structure_relaxed_in_r2scan": {"lattice_angstrom": [[5.035, 5.035, 0.0], [-5.035, 5.035, 0.0], [-4.395, -0.176, 39.008]], "species": ["Mo", "Mo", "Mo", "Mo", "Mo", "B", "B", "B", "B", "B", "B", "B", "B", "B", "B", "Mo", "Mo", "Mo", "Mo", "Mo", "C", "C", "C", "C", "C", "C", "C", "C", "C", "C", "C", "C", "C", "C", "C", "C", "C", "C", "C", "C", "C", "C", "C", "C", "C", "C", "C", "C", "C", "C", "C", "C", "C", "C", "C", "C", "C", "C", "C", "C", "C", "C", "C", "C", "C", "C", "C", "C", "C", "C", "C", "C", "C", "C", "C", "C", "C", "C", "C", "C", "C", "C", "C", "C", "C", "C", "C", "C", "C", "C", "C", "C", "C", "C", "C", "C", "C", "C", "C", "C", "C", "C", "C", "C", "C", "C", "C", "C", "C", "C", "C", "C", "C", "C", "C", "C", "C", "C", "C", "C", "C", "C", "C", "C", "C", "C", "C", "C", "C", "C", "C", "C", "C", "C", "C", "C", "C", "C", "C", "C", "C", "C", "C", "C", "C", "C", "C", "C", "C", "C", "C", "C", "C", "C", "C", "C", "C", "C", "C", "C", "C", "C", "C", "C", "C", "C", "C", "C", "C", "C", "C", "C", "C", "C", "Mo", "Mo", "Mo", "Mo", "Mo", "B", "B", "B", "B", "B", "B", "B", "B", "B", "B", "Mo", "Mo", "Mo", "Mo", "Mo", "Mo", "Mo", "Mo", "Mo", "Mo", "B", "B", "B", "B", "B", "B", "B", "B", "B", "B", "Mo", "Mo", "Mo", "Mo", "Mo", "Mo", "Mo", "Mo", "Mo", "Mo", "B", "B", "B", "B", "B", "B", "B", "B", "B", "B", "Mo", "Mo", "Mo", "Mo", "Mo", "Mo", "Mo", "Mo", "Mo", "Mo", "B", "B", "B", "B", "B", "B", "B", "B", "B", "B", "Mo", "Mo", "Mo", "Mo", "Mo"], "cartesian_positions_angstrom": [[2.341, 5.558, -12.367], [1.325, 2.508, -12.369], [-1.71, 3.508, -12.382], [-0.662, 6.593, -12.382], [0.284, 9.559, -12.333], [-0.67, 1.521, -11.645], [3.32, 3.514, -11.618], [0.312, 4.555, -11.658], [-2.706, 5.566, -11.642], [1.361, 7.556, -11.658], [-3.208, 4.088, -10.683], [3.822, 5.014, -10.662], [-0.215, 3.025, -10.67], [-2.133, 7.047, -10.628], [0.809, 6.055, -10.642], [-1.207, 5.01, -10.058], [1.714, 4.004, -9.959], [-0.099, 7.985, -9.894], [0.829, 1.031, -9.893], [2.866, 7.13, -9.86], [3.856, 5.357, -9.162], [1.228, 8.042, -8.004], [-1.284, 2.997, -7.952], [-3.817, 4.664, -7.957], [1.279, 2.938, -7.959], [-1.267, 4.591, -7.95], [-1.216, 8.03, -7.942], [1.27, 4.541, -7.93], [3.793, 4.635, -7.874], [-0.011, 2.6, -7.177], [-2.532, 2.614, -7.162], [2.542, 2.596, -7.168], [0.002, 4.944, -7.159], [-2.53, 4.96, -7.153], [0.011, 7.661, -7.125], [2.513, 4.942, -7.106], [0.004, 9.993, -7.07], [2.5, 6.299, -6.321], [0.003, 6.298, -6.337], [-2.51, 6.296, -6.339], [0.002, 1.268, -6.314], [-0.005, 3.775, -6.155], [-2.537, 3.785, -6.155], [2.524, 3.763, -6.139], [0.009, 8.817, -6.113], [1.265, 1.271, -5.395], [3.773, 6.305, -5.397], [1.249, 6.3, -5.395], [-1.258, 6.294, -5.403], [-1.266, 3.774, -5.305], [1.257, 3.768, -5.299], [-1.258, 8.809, -5.28], [-3.774, 3.776, -5.283], [-1.263, 2.51, -4.451], [-1.259, 5.044, -4.459], [3.774, 5.049, -4.449], [-3.774, 5.049, -4.45], [1.258, 5.045, -4.455], [1.26, 2.51, -4.449], [-1.258, 7.541, -4.449], [1.261, 7.544, -4.445], [0.0, 0.0, -3.561], [0.0, 2.518, -3.561], [-2.518, 2.518, -3.561], [-2.518, 5.036, -3.561], [2.518, 2.518, -3.561], [2.518, 5.036, -3.561], [0.0, 5.036, -3.561], [0.0, 7.553, -3.561], [0.0, 1.259, -2.67], [0.0, 3.777, -2.67], [-2.518, 3.777, -2.67], [-2.518, 6.294, -2.67], [2.518, 3.777, -2.67], [2.518, 6.294, -2.67], [0.0, 6.294, -2.67], [0.0, 8.812, -2.67], [-3.777, 3.777, -1.78], [1.259, 1.259, -1.78], [-1.259, 1.259, -1.78], [-1.259, 3.777, -1.78], [-1.259, 6.294, -1.78], [3.777, 3.777, -1.78], [1.259, 3.777, -1.78], [1.259, 6.294, -1.78], [-3.777, 5.036, -0.89], [1.259, 2.518, -0.89], [-1.259, 2.518, -0.89], [-1.259, 5.036, -0.89], [-1.259, 7.553, -0.89], [3.777, 5.036, -0.89], [1.259, 5.036, -0.89], [1.259, 7.553, -0.89], [-2.518, 2.518, 0.0], [-2.518, 5.036, 0.0], [0.0, 0.0, 0.0], [0.0, 2.518, 0.0], [0.0, 5.036, 0.0], [0.0, 7.553, 0.0], [2.518, 2.518, 0.0], [2.518, 5.036, 0.0], [-2.518, 3.777, 0.89], [-2.518, 6.294, 0.89], [0.0, 1.259, 0.89], [0.0, 3.777, 0.89], [0.0, 6.294, 0.89], [0.0, 8.812, 0.89], [2.518, 3.777, 0.89], [2.518, 6.294, 0.89], [-1.259, 1.259, 1.78], [-1.259, 3.777, 1.78], [-3.777, 3.777, 1.78], [1.259, 1.259, 1.78], [1.259, 3.777, 1.78], [1.259, 6.294, 1.78], [-1.259, 6.294, 1.78], [3.777, 3.777, 1.78], [-1.259, 2.518, 2.67], [-1.259, 5.036, 2.67], [-3.777, 5.036, 2.67], [1.259, 2.518, 2.67], [1.259, 5.036, 2.67], [1.259, 7.553, 2.67], [-1.259, 7.553, 2.67], [3.777, 5.036, 2.67], [0.0, 0.0, 3.561], [0.0, 2.518, 3.561], [-2.518, 2.518, 3.561], [-2.518, 5.036, 3.561], [2.518, 2.518, 3.561], [2.518, 5.036, 3.561], [0.0, 5.036, 3.561], [0.0, 7.553, 3.561], [-0.012, 8.815, 4.449], [2.524, 3.777, 4.449], [2.533, 6.294, 4.448], [-0.008, 6.292, 4.447], [-2.514, 6.292, 4.451], [-2.507, 3.779, 4.443], [-0.009, 3.777, 4.453], [-0.01, 1.258, 4.456], [1.267, 6.293, 5.281], [-3.775, 3.781, 5.278], [1.267, 3.773, 5.299], [-3.778, 6.289, 5.303], [3.764, 3.771, 5.392], [-1.268, 6.293, 5.387], [-1.256, 1.265, 5.403], [-1.262, 3.774, 5.393], [1.252, 7.563, 6.108], [1.272, 5.04, 6.14], [-3.789, 5.017, 6.15], [1.263, 2.514, 6.159], [3.773, 5.038, 6.33], [-1.259, 2.527, 6.332], [-1.273, 7.546, 6.315], [-1.269, 5.029, 6.316], [0.077, 7.55, 7.066], [0.091, 5.027, 7.1], [2.412, 7.564, 7.117], [-4.965, 5.03, 7.15], [0.093, 2.526, 7.159], [2.442, 5.054, 7.171], [-2.624, 5.023, 7.154], [2.434, 2.503, 7.182], [0.389, 6.307, 7.879], [2.047, 6.339, 7.934], [0.477, 3.795, 7.932], [0.444, 1.254, 7.955], [0.362, 8.768, 7.944], [2.12, 3.79, 7.978], [-2.996, 6.262, 7.958], [-3.006, 3.745, 7.988], [-0.344, 6.384, 9.166], [-2.109, 5.361, 9.877], [2.005, 7.536, 9.878], [-1.049, 8.458, 9.868], [0.999, 4.21, 9.944], [-0.019, 1.326, 10.051], [2.964, 5.426, 10.648], [-1.05, 3.345, 10.628], [1.984, 2.322, 10.678], [-0.008, 6.35, 10.657], [-4.145, 4.386, 10.671], [2.488, 3.864, 11.669], [-1.582, 1.853, 11.627], [0.469, 7.905, 11.611], [-3.558, 5.869, 11.64], [-0.551, 4.834, 11.665], [-1.532, 6.886, 12.342], [1.441, 5.859, 12.354], [0.464, 2.863, 12.379], [4.446, 4.848, 12.38], [-2.567, 3.872, 12.361], [-1.568, 1.853, 14.124], [2.47, 3.86, 14.127], [-3.588, 5.877, 14.121], [0.454, 7.887, 14.118], [-0.553, 4.871, 14.12], [1.459, 5.876, 14.815], [0.448, 2.857, 14.823], [4.48, 4.867, 14.819], [-1.566, 6.882, 14.808], [-2.573, 3.863, 14.808], [2.966, 5.374, 15.846], [1.961, 2.35, 15.843], [-4.082, 4.365, 15.842], [-0.054, 6.379, 15.839], [-1.061, 3.365, 15.843], [1.958, 7.391, 16.519], [0.953, 4.368, 16.521], [-0.055, 1.344, 16.524], [-1.056, 8.395, 16.52], [-2.066, 5.368, 16.517], [2.97, 5.37, 18.311], [1.96, 2.352, 18.313], [-4.081, 4.377, 18.313], [-0.053, 6.38, 18.309], [-1.059, 3.361, 18.314], [1.962, 7.388, 18.988], [0.954, 4.366, 18.988], [-0.053, 1.347, 18.992], [-1.058, 8.396, 18.987], [-2.066, 5.374, 18.992], [1.458, 5.878, 20.016], [0.45, 2.855, 20.021], [4.481, 4.872, 20.016], [-1.563, 6.886, 20.02], [-2.57, 3.864, 20.018], [-1.566, 1.843, 20.692], [2.467, 3.864, 20.695], [-3.578, 5.88, 20.697], [0.453, 7.891, 20.692], [-0.554, 4.872, 20.699], [-2.568, 3.863, 22.487], [1.457, 5.877, 22.49], [0.449, 2.857, 22.486], [4.48, 4.868, 22.482], [-1.559, 6.882, 22.486], [0.451, 7.888, 23.161], [-0.557, 4.868, 23.168], [-1.561, 1.85, 23.164], [2.464, 3.861, 23.164], [-3.575, 5.875, 23.164], [1.966, 7.386, 24.195], [0.958, 4.364, 24.2], [-0.053, 1.346, 24.191], [-1.056, 8.388, 24.19], [-2.067, 5.377, 24.195], [-4.08, 4.36, 24.885], [-0.048, 6.376, 24.888], [-1.063, 3.363, 24.884], [2.971, 5.374, 24.889], [1.964, 2.353, 24.885]]}}], "run_times": ["structure search with the learned potential PET-MAD (254 atoms): 2,068 s on 16 vCPUs (AMD EPYC).", "r²SCAN relaxation in our DFT code (254 atoms): 559 s on 16 vCPUs (AMD EPYC).", "r²SCAN single point in our DFT code (254 atoms): 1,123 s on 16 vCPUs (AMD EPYC)."]}